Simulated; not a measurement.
{"formula": "NaEu(SeO4)2", "space_group": "P-1", "property": "magnetic ground state among collinear orders", "method": {"name": "r²SCAN", "program": "dft", "known_error": "On compounds whose moments are Eu's in our tests, it told rightly whether a magnet has a net moment or is an antiferromagnet in 40 of 65, gave a net moment to 25 of the 51 antiferromagnets, and gave moments to all 6 that have no magnetic order. Its competing phases and elements may have used any of our builds. Put on one zero, their energies agreed within 0.13 meV per atom in nine of ten, but about one magnetic run in fifty ended in another state."}, "notes": ["The moments are spins alone, and a site's is that within a sphere whose radius is about 0.4 of its atom's shortest bond.", "r²SCAN puts Eu's filled 4f levels too high, which narrows the gap of a compound of divalent Eu or closes it, and its volume can be 5% too small. It also binds trivalent Eu too weakly, by about 0.6 eV for each Eu atom beyond its usual error, in our test against measurement.", "Beside the open 4f shell of trivalent Ce, Eu or Yb, the gap in r²SCAN usually opens at the 4f levels, and was 4 to 8 times too narrow in our tests on five oxides."], "caution": "Some of these results are doubtful; see the notes after them.", "values": {"magnetic_order": "ferromagnetic", "kind_of_order_is_decided_in_this_method": false, "net_moment_μB_per_formula_unit": 6.0, "magnetisation_T": 0.42, "site_moments_μB": {"Eu": 5.99}, "list_of_orders": [{"order": "parallel spins", "energy_meV_per_magnetic_atom": 0}, {"order": "spins opposed in none of the Eu–Eu pairs at 4.16 Å, all at 5.42 Å, none at 5.91 Å and none at 5.96 Å", "energy_meV_per_magnetic_atom": 0.3}, {"order": "spins opposed in none of the Eu–Eu pairs at 4.16 Å, none at 5.42 Å, none at 5.91 Å and all at 5.96 Å", "energy_meV_per_magnetic_atom": 0.3}, {"order": "spins opposed in none of the Eu–Eu pairs at 4.16 Å, all at 5.42 Å, none at 5.91 Å and all at 5.96 Å", "energy_meV_per_magnetic_atom": 0.5}, {"order": "spins opposed in all of the Eu–Eu pairs at 4.16 Å, all at 5.42 Å, none at 5.91 Å and none at 5.96 Å", "energy_meV_per_magnetic_atom": 0.7}]}, "structure": {"cell": {"a": 6.713, "b": 7.005, "c": 7.23, "alpha": 79.86, "beta": 83.03, "gamma": 89.73}, "sites": [["Na", "2i", 0.0729, 0.1899, 0.2443], ["Eu", "2i", 0.3394, 0.6894, 0.3199], ["Se", "2i", 0.1278, 0.3073, 0.7223], ["Se", "2i", 0.4342, 0.7819, 0.7943], ["O", "2i", 0.0056, 0.854, 0.3554], ["O", "2i", 0.0359, 0.5158, 0.2769], ["O", "2i", 0.2145, 0.2278, 0.92], ["O", "2i", 0.282, 0.7803, 0.632], ["O", "2i", 0.294, 0.7878, -0.0047], ["O", "2i", 0.3283, 0.3805, 0.5661], ["O", "2i", 0.4259, 0.4102, 0.1875], ["O", "2i", 0.4145, 0.0276, 0.2671]], "relaxed_in": "r²SCAN", "starting_structure": "a guess, made by putting other elements into another crystal's structure, and relaxing or resizing it with learned potentials"}, "ground_state": {"method": "r²SCAN", "program": "dft", "energy_above_hull_meV_per_atom": 0}, "notes_on_the_results": {"notes": ["By their coarse meshes of k-points, the list's energies can be several meV off.", "The lowest orders that were compared lie within 1 meV per magnetic atom of each other, so in this method the crystal would order only below about 10 K, if at all, unless other pairs of spins couple more strongly.", "Its Eu has a moment of about 6 μB, which marks it as trivalent, or nearly so. The real trivalent ion has no moment in its ground state, since its orbital moment, which is left out here, cancels its spin. r²SCAN also puts its one empty majority-spin 4f level at or just above the Fermi level, which closes any real gap or makes it far too narrow.", "The magnetic order is undecided, since the lowest states are too close to rank with confidence. One of them has opposed spins and no net moment, and the values are for another.", "This is the lowest state found from 16 collinear starts. The list's distances and energies, per Eu, are from rougher runs with fewer k-points, on the structure relaxed from parallel spins. With the full k-points, and relaxed only where that promised a gain, the best other state lies 0.3 meV per Eu higher. In the rougher runs, an opposed order at +0.9 meV per Eu has a gap in r²SCAN that is 0.07 eV wider than parallel spins'. The list leaves out further states, from +0.6 up."]}}